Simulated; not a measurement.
{"material": "amorphous Ba₀.₇B₀.₃O₁.₁₅ on Si", "family": "amorphous insulators on silicon, germanium and other cubic channels", "design": {"channel": "Si", "host": "Ba", "guest": "B", "share": 0.3, "nitrogen": 0}, "what": "one periodic stack of amorphous Ba₀.₇B₀.₃O₁.₁₅ and Si(001), with two interfaces", "formula": "Ba37B16O77Si88", "method": "A stack is periodic, with two abrupt interfaces on Si(001), and has no native oxide, interlayer, hydrogen or fixed charge. The insulator has just enough extra anions to take the electrons of the faces' cut bonds. The insulator was melted and quenched between the faces by the learned potential PET-MAD, with every mass set to 25 u, under restraints that keep the channel whole, its back bonds free of anions, the anions apart and the film unpolarised. Then r²SCAN relaxed it for up to about eight steps at one k-point, with the channel's inner planes held, and lined up the two sides by the potentials at their atoms. The insulator's edges are medians over 6 cells of the glass alone, which PET-MAD quenched and r²SCAN relaxed. They are from PBE0 with 1/ε∞ of exact exchange, in one snapshot of PET-MAD's zero-point and 300 K vibrations. The channel's edges are HSE06's at r²SCAN's lattice, with the valence edge raised as spin–orbit coupling raises r²SCAN's. The code is our DFT code, but for the channel's lattice and spin–orbit shift and the glass's ε∞, which are VASP's.", "check_against_measurements": {"summary": "This method failed its check, against internal photoemission from one group on 12 channels and photoemission from seven groups on silicon. Between channels, a change in the insulator's conduction edge over the channel's valence edge was 0.68 eV off (root mean square), where 0.5 was allowed and predicting no change gives 0.70. A change of insulator was 0.69 eV off for electrons, against 0.64, and 0.87 for holes, against 0.92. Without silica, both were about twice as far off as predicting no change. Against internal photoemission, the conduction edges of insulators other than silica lay 0.5 eV too low on silicon, on average, and 0.5 eV too high on germanium. Barriers for holes were 0.7 eV too high on average, and Al₂O₃'s and HfO₂'s on silicon 0.9 to 2.3 eV too high. Nine of the alloy channels weren't compared, SiGe among them. The channel's gap, which the barrier for electrons subtracts, is unchecked, as are the density, the permittivity and the bonds.", "properties": {}}, "caveats": ["The potential feels no long-range field, and it sets where the ions near the interface end up, and so the interface's dipole. Melting eight pairs again in r²SCAN moved their mean barriers by up to 0.7 eV, and the standard errors leave that out.", "A stack has a gap if r²SCAN gives it over 0.3 eV at its one k-point. The others are averaged in, and the mean is unsound if they are the majority.", "By our own rule, a cell is partly crystallised if its cations' strongest Bragg peak is over half a perfect crystal's. Glassy ones have 0.15 to 0.4 of it, and some lie between.", "The hybrid's gaps of these glasses can miss those of real films by about 2 eV either way. Silica's is 9.9 eV against a measured 8.9 (Afanas'ev and Stesmans, 2000)."], "this_stack": {"electron_barrier_ev": 1.524, "hole_barrier_ev": 2.43, "r2scan_gap_at_one_k_point_ev": 1.237}, "mean_of_all_stacks": {"electron_barrier_ev": 1.39, "hole_barrier_ev": 2.564, "percent_with_a_gap": 90.0}, "partly_crystallised": false, "strongest_bragg_peak_of_the_cations": 0.182, "mean_atom_of_the_channel_faces": {"bonds_to_insulator_anions": 2.062, "bonds_to_insulator_cations": 0.0, "bonds_along_the_face": 0.0, "share_with_under_four_bonds": 0.0}, "largest_force_left_ev_angstrom": 0.456, "quench_ps": 14.1, "structure_from_learned_potential": {"lattice_angstrom": [[10.88, 0.0, 0.0], [0.0, 10.88, 0.0], [0.0, 0.0, 36.286]], "sites_fractional": [["Si", 0.9931, 0.9996, 0.384], ["Si", 0.2252, 0.2167, 0.3751], ["Si", 0.0305, 0.5298, 0.3766], ["Si", 0.2377, 0.7397, 0.3693], ["Si", 0.5175, 0.0121, 0.3716], ["Si", 0.7169, 0.2223, 0.3788], ["Si", 0.4974, 0.4978, 0.3769], ["Si", 0.7787, 0.7782, 0.3721], ["Si", 0.1277, 0.3754, 0.3399], ["Si", 0.373, 0.1224, 0.337], ["Si", 0.1168, 0.8847, 0.3395], ["Si", 0.3825, 0.6257, 0.3367], ["Si", 0.6221, 0.3705, 0.3396], ["Si", 0.8725, 0.1236, 0.3423], ["Si", 0.6314, 0.8766, 0.3355], ["Si", 0.88, 0.6246, 0.3384], ["Si", 0.997, 0.2506, 0.3025], ["Si", 0.2476, 0.9979, 0.3001], ["Si", 0.0011, 0.7523, 0.3003], ["Si", 0.2523, 0.4984, 0.3006], ["Si", 0.4981, 0.2508, 0.3002], ["Si", 0.7552, 0.0052, 0.2999], ["Si", 0.5032, 0.7519, 0.2994], ["Si", 0.75, 0.4979, 0.3018], ["Si", 0.125, 0.125, 0.2624], ["Si", 0.375, 0.375, 0.2624], ["Si", 0.125, 0.625, 0.2624], ["Si", 0.375, 0.875, 0.2624], ["Si", 0.625, 0.125, 0.2624], ["Si", 0.875, 0.375, 0.2624], ["Si", 0.625, 0.625, 0.2624], ["Si", 0.875, 0.875, 0.2624], ["Si", 0.0, 0.0, 0.2249], ["Si", 0.25, 0.25, 0.2249], ["Si", 0.0, 0.5, 0.2249], ["Si", 0.25, 0.75, 0.2249], ["Si", 0.5, 0.0, 0.2249], ["Si", 0.75, 0.25, 0.2249], ["Si", 0.5, 0.5, 0.2249], ["Si", 0.75, 0.75, 0.2249], ["Si", 0.125, 0.375, 0.1874], ["Si", 0.375, 0.125, 0.1874], ["Si", 0.125, 0.875, 0.1874], ["Si", 0.375, 0.625, 0.1874], ["Si", 0.625, 0.375, 0.1874], ["Si", 0.875, 0.125, 0.1874], ["Si", 0.625, 0.875, 0.1874], ["Si", 0.875, 0.625, 0.1874], ["Si", 0.0, 0.25, 0.1499], ["Si", 0.25, 0.0, 0.1499], ["Si", 0.0, 0.75, 0.1499], ["Si", 0.25, 0.5, 0.1499], ["Si", 0.5, 0.25, 0.1499], ["Si", 0.75, 0.0, 0.1499], ["Si", 0.5, 0.75, 0.1499], ["Si", 0.75, 0.5, 0.1499], ["Si", 0.125, 0.125, 0.1124], ["Si", 0.375, 0.375, 0.1124], ["Si", 0.125, 0.625, 0.1124], ["Si", 0.375, 0.875, 0.1124], ["Si", 0.625, 0.125, 0.1124], ["Si", 0.875, 0.375, 0.1124], ["Si", 0.625, 0.625, 0.1124], ["Si", 0.875, 0.875, 0.1124], ["Si", 0.0035, 0.999, 0.0748], ["Si", 0.2491, 0.2489, 0.0748], ["Si", 0.0015, 0.5013, 0.0753], ["Si", 0.2498, 0.7482, 0.0743], ["Si", 0.502, 0.9998, 0.0748], ["Si", 0.7473, 0.2513, 0.0746], ["Si", 0.5019, 0.5, 0.074], ["Si", 0.7488, 0.7491, 0.0744], ["Si", 0.1271, 0.3791, 0.0377], ["Si", 0.3763, 0.124, 0.0378], ["Si", 0.1295, 0.876, 0.0359], ["Si", 0.3766, 0.625, 0.0365], ["Si", 0.6235, 0.3733, 0.0349], ["Si", 0.8777, 0.1276, 0.0388], ["Si", 0.6235, 0.8736, 0.0362], ["Si", 0.8777, 0.6244, 0.0373], ["Si", 0.9861, 0.269, 0.0017], ["Si", 0.2765, 0.9826, 0.999], ["Si", 0.9824, 0.7702, 0.9998], ["Si", 0.2706, 0.4825, 0.9992], ["Si", 0.4748, 0.2645, 0.9984], ["Si", 0.7696, 0.9868, 0.0021], ["Si", 0.4779, 0.7681, 0.9982], ["Si", 0.7724, 0.4815, 0.9999], ["O", 0.6359, 0.3841, 0.7854], ["O", 0.7394, 0.0262, 0.9604], ["B", 0.1869, 0.4569, 0.8753], ["O", 0.0384, 0.4001, 0.5544], ["B", 0.7315, 0.0669, 0.5251], ["B", 0.6968, 0.4833, 0.879], ["Ba", 0.0124, 0.1694, 0.744], ["O", 0.2488, 0.1933, 0.8187], ["O", 0.1012, 0.3301, 0.792], ["O", 0.6755, 0.1814, 0.5162], ["Ba", 0.477, 0.2831, 0.8298], ["Ba", 0.4652, 0.9515, 0.8794], ["O", 0.8932, 0.3766, 0.5041], ["Ba", 0.2606, 0.2452, 0.9271], ["Ba", 0.7228, 0.2451, 0.9356], ["O", 0.3303, 0.7904, 0.8509], ["Ba", 0.1156, 0.6511, 0.5551], ["Ba", 0.0185, 0.0011, 0.9363], ["O", 0.8866, 0.1273, 0.8923], ["Ba", 0.2942, 0.5986, 0.8076], ["O", 0.7952, 0.0247, 0.7254], ["Ba", 0.6773, 0.3889, 0.4732], ["Ba", 0.1856, 0.597, 0.4597], ["O", 0.298, 0.6176, 0.7265], ["Ba", 0.5739, 0.8969, 0.6994], ["Ba", 0.959, 0.9901, 0.6117], ["O", 0.4343, 0.9302, 0.6365], ["O", 0.61, 0.1163, 0.3902], ["O", 0.3065, 0.0967, 0.5157], ["B", 0.3731, 0.3312, 0.4272], ["B", 0.6491, 0.6445, 0.4302], ["O", 0.9881, 0.6573, 0.6951], ["Ba", 0.4944, 0.7267, 0.5181], ["O", 0.5813, 0.481, 0.8787], ["O", 0.8351, 0.465, 0.7698], ["Ba", 0.3201, 0.933, 0.7887], ["O", 0.1158, 0.1208, 0.3844], ["Ba", 0.0792, 0.329, 0.6409], ["B", 0.8004, 0.0475, 0.8797], ["O", 0.2255, 0.5242, 0.959], ["Ba", 0.503, 0.0859, 0.4756], ["O", 0.1405, 0.6348, 0.385], ["B", 0.3519, 0.7292, 0.7344], ["O", 0.6602, 0.7857, 0.8694], ["Ba", 0.9425, 0.2917, 0.842], ["O", 0.0999, 0.7136, 0.7885], ["O", 0.4947, 0.1486, 0.7042], ["O", 0.8191, 0.0611, 0.5523], ["O", 0.2333, 0.0362, 0.9602], ["O", 0.1053, 0.3673, 0.8865], ["O", 0.7186, 0.7316, 0.7309], ["O", 0.3171, 0.3612, 0.7821], ["O", 0.7462, 0.5299, 0.959], ["O", 0.4588, 0.9424, 0.4084], ["O", 0.3926, 0.8517, 0.464], ["Ba", 0.4436, 0.5531, 0.6092], ["Ba", 0.8534, 0.8412, 0.4665], ["B", 0.3872, 0.8574, 0.4271], ["O", 0.688, 0.0851, 0.8685], ["Ba", 0.3763, 0.625, 0.9066], ["O", 0.3273, 0.5765, 0.5286], ["Ba", 0.3694, 0.3924, 0.7062], ["O", 0.438, 0.7373, 0.7628], ["B", 0.8435, 0.0164, 0.6894], ["O", 0.8347, 0.9192, 0.8782], ["O", 0.1663, 0.2733, 0.7038], ["O", 0.1161, 0.8225, 0.5995], ["O", 0.8744, 0.369, 0.9906], ["O", 0.4872, 0.0454, 0.8174], ["B", 0.1714, 0.1012, 0.836], ["O", 0.3931, 0.418, 0.3994], ["O", 0.4326, 0.3263, 0.4592], ["Ba", 0.2868, 0.9803, 0.5804], ["O", 0.2497, 0.4929, 0.6409], ["O", 0.7165, 0.7342, 0.4121], ["O", 0.6945, 0.965, 0.5044], ["O", 0.9944, 0.488, 0.4173], ["B", 0.6672, 0.4083, 0.6322], ["Ba", 0.0597, 0.5187, 0.7455], ["Ba", 0.9249, 0.8138, 0.7438], ["O", 0.3683, 0.3697, 0.9902], ["Ba", 0.2962, 0.0692, 0.6797], ["O", 0.6547, 0.637, 0.467], ["O", 0.1637, 0.1263, 0.6193], ["O", 0.3192, 0.8386, 0.7167], ["Ba", 0.7723, 0.6462, 0.6689], ["O", 0.8764, 0.8796, 0.9946], ["O", 0.0363, 0.2274, 0.962], ["B", 0.7594, 0.8388, 0.8538], ["O", 0.99, 0.0106, 0.4298], ["O", 0.5214, 0.7203, 0.9585], ["O", 0.8313, 0.9092, 0.67], ["Ba", 0.174, 0.9655, 0.4747], ["O", 0.8804, 0.876, 0.3866], ["O", 0.2771, 0.2496, 0.4181], ["Ba", 0.7375, 0.76, 0.9379], ["O", 0.8127, 0.4741, 0.8788], ["Ba", 0.6558, 0.6369, 0.7872], ["Ba", 0.9905, 0.2675, 0.4397], ["Ba", 0.0021, 0.5096, 0.9348], ["O", 0.0715, 0.7666, 0.4926], ["O", 0.2978, 0.7885, 0.4094], ["O", 0.8085, 0.2487, 0.7788], ["Ba", 0.2857, 0.3279, 0.5316], ["O", 0.8004, 0.8277, 0.8187], ["O", 0.1498, 0.5784, 0.8742], ["O", 0.4557, 0.7923, 0.585], ["O", 0.5556, 0.7469, 0.6422], ["Ba", 0.6929, 0.2558, 0.7019], ["O", 0.762, 0.2787, 0.4173], ["O", 0.5067, 0.2144, 0.9578], ["Ba", 0.185, 0.7071, 0.6628], ["O", 0.0048, 0.7385, 0.9567], ["O", 0.7881, 0.3781, 0.6404], ["O", 0.9037, 0.1189, 0.676], ["Ba", 0.0746, 0.8076, 0.848], ["O", 0.1081, 0.3937, 0.4919], ["O", 0.5818, 0.5616, 0.4094], ["O", 0.3093, 0.4269, 0.8692], ["O", 0.0865, 0.0464, 0.8134], ["O", 0.5871, 0.4378, 0.6609], ["O", 0.1992, 0.0685, 0.8711], ["B", 0.0113, 0.3917, 0.5173], ["Ba", 0.8104, 0.2945, 0.5686], ["B", 0.4848, 0.8257, 0.621], ["O", 0.6273, 0.4131, 0.5959], ["B", 0.2207, 0.2976, 0.7964], ["O", 0.3755, 0.8741, 0.9893], ["Ba", 0.6945, 0.0392, 0.7934], ["B", 0.7596, 0.3683, 0.7783]]}, "structure_after_r2scan": {"lattice_angstrom": [[10.88, 0.0, 0.0], [0.0, 10.88, 0.0], [0.0, 0.0, 36.286]], "sites_fractional": [["Si", 0.9914, 0.994, 0.3828], ["Si", 0.2235, 0.2131, 0.3739], ["Si", 0.0284, 0.5237, 0.3758], ["Si", 0.2352, 0.7342, 0.3687], ["Si", 0.5159, 0.0093, 0.3696], ["Si", 0.7155, 0.2179, 0.378], ["Si", 0.4971, 0.4938, 0.377], ["Si", 0.7775, 0.7752, 0.3704], ["Si", 0.1282, 0.373, 0.3392], ["Si", 0.372, 0.121, 0.3361], ["Si", 0.1173, 0.881, 0.3392], ["Si", 0.3831, 0.6233, 0.3369], ["Si", 0.6216, 0.3681, 0.3396], ["Si", 0.8717, 0.1209, 0.342], ["Si", 0.631, 0.8746, 0.3343], ["Si", 0.8789, 0.6207, 0.338], ["Si", 0.9963, 0.2489, 0.3021], ["Si", 0.2462, 0.9961, 0.2996], ["Si", 0.9999, 0.7504, 0.3001], ["Si", 0.2518, 0.4973, 0.3003], ["Si", 0.4974, 0.2501, 0.2998], ["Si", 0.7547, 0.0047, 0.2993], ["Si", 0.5018, 0.7502, 0.299], ["Si", 0.7484, 0.4964, 0.3014], ["Si", 0.125, 0.125, 0.2624], ["Si", 0.375, 0.375, 0.2624], ["Si", 0.125, 0.625, 0.2624], ["Si", 0.375, 0.875, 0.2624], ["Si", 0.625, 0.125, 0.2624], ["Si", 0.875, 0.375, 0.2624], ["Si", 0.625, 0.625, 0.2624], ["Si", 0.875, 0.875, 0.2624], ["Si", 0.0, 0.0, 0.2249], ["Si", 0.25, 0.25, 0.2249], ["Si", 0.0, 0.5, 0.2249], ["Si", 0.25, 0.75, 0.2249], ["Si", 0.5, 0.0, 0.2249], ["Si", 0.75, 0.25, 0.2249], ["Si", 0.5, 0.5, 0.2249], ["Si", 0.75, 0.75, 0.2249], ["Si", 0.125, 0.375, 0.1874], ["Si", 0.375, 0.125, 0.1874], ["Si", 0.125, 0.875, 0.1874], ["Si", 0.375, 0.625, 0.1874], ["Si", 0.625, 0.375, 0.1874], ["Si", 0.875, 0.125, 0.1874], ["Si", 0.625, 0.875, 0.1874], ["Si", 0.875, 0.625, 0.1874], ["Si", 0.0, 0.25, 0.1499], ["Si", 0.25, 0.0, 0.1499], ["Si", 0.0, 0.75, 0.1499], ["Si", 0.25, 0.5, 0.1499], ["Si", 0.5, 0.25, 0.1499], ["Si", 0.75, 0.0, 0.1499], ["Si", 0.5, 0.75, 0.1499], ["Si", 0.75, 0.5, 0.1499], ["Si", 0.125, 0.125, 0.1124], ["Si", 0.375, 0.375, 0.1124], ["Si", 0.125, 0.625, 0.1124], ["Si", 0.375, 0.875, 0.1124], ["Si", 0.625, 0.125, 0.1124], ["Si", 0.875, 0.375, 0.1124], ["Si", 0.625, 0.625, 0.1124], ["Si", 0.875, 0.875, 0.1124], ["Si", 0.0012, 0.0008, 0.0744], ["Si", 0.2499, 0.249, 0.0747], ["Si", 0.0013, 0.5014, 0.0756], ["Si", 0.2485, 0.7501, 0.074], ["Si", 0.5006, 0.0011, 0.0748], ["Si", 0.7458, 0.2532, 0.0743], ["Si", 0.4995, 0.5018, 0.0738], ["Si", 0.748, 0.7508, 0.0746], ["Si", 0.1263, 0.3786, 0.038], ["Si", 0.378, 0.1267, 0.0371], ["Si", 0.1283, 0.8795, 0.0357], ["Si", 0.3743, 0.6271, 0.0357], ["Si", 0.6222, 0.3774, 0.0346], ["Si", 0.8748, 0.1292, 0.038], ["Si", 0.6209, 0.8742, 0.0364], ["Si", 0.8798, 0.6284, 0.0383], ["Si", 0.9833, 0.2733, 0.0015], ["Si", 0.2747, 0.9874, 0.9987], ["Si", 0.9819, 0.7733, 0.9997], ["Si", 0.2667, 0.4831, 0.9991], ["Si", 0.4745, 0.2688, 0.997], ["Si", 0.7656, 0.9858, 0.0019], ["Si", 0.4754, 0.7721, 0.9975], ["Si", 0.7714, 0.4909, 0.0011], ["O", 0.6229, 0.3588, 0.7741], ["O", 0.7314, 0.0211, 0.9599], ["B", 0.1772, 0.4725, 0.874], ["O", 0.0345, 0.385, 0.5549], ["B", 0.738, 0.0506, 0.5214], ["B", 0.682, 0.4835, 0.8755], ["Ba", 0.0175, 0.1488, 0.7408], ["O", 0.2406, 0.2087, 0.8236], ["O", 0.0857, 0.308, 0.7884], ["O", 0.6806, 0.165, 0.5136], ["Ba", 0.4676, 0.3035, 0.8276], ["Ba", 0.4603, 0.9568, 0.8739], ["O", 0.8903, 0.3651, 0.5043], ["Ba", 0.2494, 0.2546, 0.9253], ["Ba", 0.7333, 0.2465, 0.9391], ["O", 0.325, 0.8013, 0.8489], ["Ba", 0.118, 0.6307, 0.5515], ["Ba", 0.0187, 0.0027, 0.9353], ["O", 0.8856, 0.1339, 0.8936], ["Ba", 0.2858, 0.6167, 0.8048], ["O", 0.8024, 0.0119, 0.719], ["Ba", 0.6759, 0.3801, 0.4721], ["Ba", 0.1894, 0.5765, 0.457], ["O", 0.2906, 0.6206, 0.7258], ["Ba", 0.5746, 0.8675, 0.6982], ["Ba", 0.9695, 0.9705, 0.6059], ["O", 0.4634, 0.921, 0.6312], ["O", 0.6079, 0.1118, 0.3893], ["O", 0.3128, 0.0764, 0.5123], ["B", 0.3729, 0.3246, 0.4264], ["B", 0.6545, 0.6373, 0.4292], ["O", 0.9732, 0.6099, 0.695], ["Ba", 0.5042, 0.7109, 0.515], ["O", 0.577, 0.5163, 0.8651], ["O", 0.8076, 0.4666, 0.7931], ["Ba", 0.3323, 0.9767, 0.7755], ["O", 0.1136, 0.1182, 0.3835], ["Ba", 0.0807, 0.3035, 0.6394], ["B", 0.8111, 0.0635, 0.8722], ["O", 0.2183, 0.5231, 0.9588], ["Ba", 0.5105, 0.0707, 0.4721], ["O", 0.1369, 0.6308, 0.3843], ["B", 0.3392, 0.7361, 0.7307], ["O", 0.6593, 0.8051, 0.8638], ["Ba", 0.9257, 0.3002, 0.8411], ["O", 0.079, 0.7036, 0.7876], ["O", 0.5045, 0.0901, 0.7167], ["O", 0.8306, 0.0448, 0.5473], ["O", 0.2298, 0.0453, 0.9604], ["O", 0.0944, 0.3816, 0.8834], ["O", 0.7151, 0.7009, 0.7303], ["O", 0.2955, 0.3723, 0.7829], ["O", 0.7458, 0.5456, 0.9607], ["O", 0.4527, 0.9374, 0.4054], ["O", 0.4083, 0.836, 0.4612], ["Ba", 0.4293, 0.5419, 0.606], ["Ba", 0.8593, 0.8258, 0.4645], ["B", 0.3916, 0.8463, 0.4248], ["O", 0.7197, 0.1139, 0.8519], ["Ba", 0.3593, 0.6405, 0.9077], ["O", 0.3324, 0.5574, 0.5284], ["Ba", 0.3516, 0.398, 0.7059], ["O", 0.4266, 0.7564, 0.7584], ["B", 0.8571, 0.0033, 0.6838], ["O", 0.8357, 0.9337, 0.8711], ["O", 0.18, 0.2341, 0.7004], ["O", 0.1262, 0.7993, 0.5969], ["O", 0.8738, 0.3775, 0.9913], ["O", 0.4775, 0.0693, 0.8166], ["B", 0.1723, 0.1022, 0.8356], ["O", 0.3915, 0.416, 0.3998], ["O", 0.4325, 0.3164, 0.4585], ["Ba", 0.2983, 0.9571, 0.5759], ["O", 0.2441, 0.4766, 0.6433], ["O", 0.7124, 0.7299, 0.4098], ["O", 0.6975, 0.9483, 0.5016], ["O", 0.9945, 0.4793, 0.4166], ["B", 0.6417, 0.3848, 0.6286], ["Ba", 0.0172, 0.5074, 0.7542], ["Ba", 0.9127, 0.8017, 0.7406], ["O", 0.3648, 0.3712, 0.9894], ["Ba", 0.3151, 0.0558, 0.6729], ["O", 0.672, 0.6279, 0.4657], ["O", 0.1729, 0.1069, 0.6141], ["O", 0.3024, 0.837, 0.7095], ["Ba", 0.7629, 0.607, 0.668], ["O", 0.8729, 0.8794, 0.9942], ["O", 0.0275, 0.2333, 0.9607], ["B", 0.7542, 0.8626, 0.8466], ["O", 0.9914, 0.0029, 0.4286], ["O", 0.5192, 0.726, 0.9573], ["O", 0.8721, 0.8886, 0.6684], ["Ba", 0.1804, 0.9484, 0.4698], ["O", 0.8802, 0.8709, 0.3856], ["O", 0.2772, 0.244, 0.4169], ["Ba", 0.7308, 0.7714, 0.9349], ["O", 0.7854, 0.4434, 0.8856], ["Ba", 0.6395, 0.65, 0.7917], ["Ba", 0.9878, 0.257, 0.439], ["Ba", 0.9938, 0.5176, 0.9346], ["O", 0.0797, 0.75, 0.4897], ["O", 0.295, 0.781, 0.4092], ["O", 0.8227, 0.2755, 0.76], ["Ba", 0.2914, 0.3075, 0.5281], ["O", 0.7832, 0.8562, 0.8103], ["O", 0.1391, 0.5939, 0.8736], ["O", 0.4712, 0.7776, 0.5808], ["O", 0.5655, 0.7253, 0.6381], ["Ba", 0.6846, 0.2325, 0.6976], ["O", 0.7608, 0.2708, 0.4171], ["O", 0.509, 0.2238, 0.956], ["Ba", 0.1597, 0.6867, 0.6636], ["O", 0.0071, 0.7436, 0.9564], ["O", 0.7649, 0.3666, 0.6375], ["O", 0.8984, 0.111, 0.6679], ["Ba", 0.0768, 0.8229, 0.8452], ["O", 0.1056, 0.38, 0.4923], ["O", 0.58, 0.5542, 0.4107], ["O", 0.3009, 0.4454, 0.8693], ["O", 0.1156, 0.0365, 0.8078], ["O", 0.5585, 0.4038, 0.6573], ["O", 0.1777, 0.0708, 0.8717], ["B", 0.0085, 0.3775, 0.5176], ["Ba", 0.8034, 0.2757, 0.5676], ["B", 0.5034, 0.8105, 0.6166], ["O", 0.6046, 0.389, 0.5921], ["B", 0.2063, 0.2986, 0.7971], ["O", 0.3712, 0.8767, 0.988], ["Ba", 0.6763, 0.0715, 0.7822], ["B", 0.7493, 0.3702, 0.7755]]}, "definitions": "The barrier for holes is the channel's valence edge less the insulator's, and that for electrons is the insulator's conduction edge less the channel's. By our own rule, the glass's valence edge passes over one filled level for every 20 anions, which in oxides usually puts it 0.2 to 0.7 eV under the highest, and with nitrogen can put it further. Its conduction edge passes over up to as many empty levels that are spread over fewer than ten atoms.", "run_times": ["r²SCAN and HSE06 on the channel's crystal in our DFT code (8 atoms): 26 s on 16 vCPUs (Intel Xeon).", "melt, quench and vibrations of the glass with PET-MAD, 6 runs (101 atoms): 914 to 1,956 s each on 4 vCPUs (AMD EPYC, Intel Xeon).", "r²SCAN relaxation of the glass in our DFT code, 6 runs (101 atoms): 551 to 1,514 s each on 16 vCPUs (Intel Xeon).", "levels of the glass in our DFT code, once with HSE06 and twice with dielectric-dependent PBE0, 6 runs (101 atoms): 337 to 526 s each on 16 vCPUs (Intel Xeon).", "melt and quench of the insulator on the channel with PET-MAD, 10 runs (218 atoms): 871 to 1,357 s each on 16 vCPUs (AMD EPYC).", "r²SCAN relaxation of the stack in our DFT code, 10 runs (218 atoms): 170 to 433 s each on 16 vCPUs (AMD EPYC, Intel Xeon)."]}